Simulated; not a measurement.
{"formula": "Na2ZrSe3", "space_group": "C2/m", "property": "dielectric response", "method": {"name": "r²SCAN perturbation theory, at 0 K", "program": "dft", "known_error": "In our tests against measurements, in r²SCAN, electronic permittivities over 5, in transition metals' compounds, were typically 16% too high (12 crystals), and static ones under 20 in those compounds were 13% off (10, mostly measured at room temperature)."}, "notes": ["The indices and the reflectance, at normal incidence, hold well below the gap and above the vibrations, and the polarisability is by Clausius and Mossotti's relation. A single permittivity is a mean over directions, and the single index and the reflectance follow from the mean electronic permittivity. The principal indices are listed lowest first, and the birefringence is their spread.", "Tensors have x along a and y in the plane of a and b, and a Born tensor is that of the atom at its site's listed position, with a row for each direction of the field. An element's sites are numbered in the structure's order.", "The listed frequencies are harmonic, at Γ and transverse, with each degenerate set given once. Stability away from Γ wasn't calculated.", "The remaining notes are on the crystal's structure and ground state.", "The gap in r²SCAN is typically 20 to 30% too narrow, by our tests."], "caution": "Some of these results are doubtful; see the notes after them.", "structure": {"cell": {"a": 6.955, "b": 12.061, "c": 7.247, "beta": 108.88}, "sites": [["Na", "2a", 0, 0, 0], ["Na", "2d", 0, 0.5, 0.5], ["Na", "4g", 0, 0.3425, 0], ["Zr", "4h", 0, 0.1686, 0.5], ["Se", "4i", 0.2157, 0, 0.7238], ["Se", "8j", 0.244, 0.1801, 0.2747]], "relaxed_in": "r²SCAN", "starting_structure": "a measured one from the Crystallography Open Database"}, "values": {"static_permittivity": 19.7, "electronic_permittivity": 6.51, "ionic_permittivity": 13.2, "refractive_index": 2.55, "principal_refractive_indices": [2.263, 2.668, 2.701], "birefringence": 0.438, "reflectance_below_the_gap": 0.191, "electronic_polarisability_Å3_per_formula_unit": 22.2, "static_permittivity_tensor": [[25.3, 0, -0.4], [0, 23.2, 0], [-0.4, 0, 10.7]], "electronic_permittivity_tensor": [[7.29, 0, 0.02], [0, 7.12, 0], [0.02, 0, 5.12]], "born_charges_e": [{"site": "Na1", "mean": 1.3, "tensor": [[0.77, 0, 0.06], [0, 1.35, 0], [-0.01, 0, 1.78]]}, {"site": "Na2", "mean": 0.96, "tensor": [[1.25, 0, 0], [0, 1.27, 0], [-0.01, 0, 0.35]]}, {"site": "Na3", "mean": 1.3, "tensor": [[1.2, 0, -0.01], [0, 0.92, 0], [0.02, 0, 1.79]]}, {"site": "Zr", "mean": 5.12, "tensor": [[6.46, 0, 0.04], [0, 6.22, 0], [0.04, 0, 2.67]]}, {"site": "Se1", "mean": -2.53, "tensor": [[-1.85, 0, -0.55], [0, -3.85, 0], [-0.47, 0, -1.88]]}, {"site": "Se2", "mean": -2.51, "tensor": [[-3.41, -0.93, 0.25], [-0.88, -2.3, -0.48], [0.21, -0.41, -1.82]]}], "infrared_active_frequencies_cm-1": [82, 96, 97, 105, 119, 125, 142, 142, 145, 149, 160, 164, 173, 189, 189, 197, 211, 241], "permittivity_that_each_adds": [0.16, 1.33, 0.95, 0.28, 0.23, 1.08, 3.45, 2.49, 0.72, 0.04, 0.4, 1.27, 0.42, 0.0, 0.13, 0.0, 0.18, 0.09], "other_optical_frequencies_cm-1": [64, 91, 97, 102, 115, 124, 135, 143, 148, 159, 174, 175, 187, 201, 204], "highest_polar_longitudinal_frequency_cm-1": 260}, "ground_state": {"method": "r²SCAN", "program": "dft", "energy_above_hull_meV_per_atom": 0, "magnetic_order": "none"}, "notes_on_the_results": {"notes": ["The k-mesh may be coarse for the vibrations. It wasn't refined further, since a small error in their forces would change the static permittivity by under 4%.", "Of the 13.2 that the ions add to the mean permittivity, 3.45 comes from the vibration at 142 cm⁻¹ (kinetic energy 56% Se, 22% Na and 22% Zr), 2.49 from that at 142 cm⁻¹ (70% Se, 16% Zr and 15% Na) and 1.33 from that at 96 cm⁻¹ (48% Se, 31% Zr and 20% Na). The lowest vibration that adds 0.1 or more is at 82 cm⁻¹ (73% Se and 18% Na), and adds 0.16. The polar vibrations' mean frequency, weighted by what each adds and taken over inverse squares, is 129 cm⁻¹.", "The lowest optical vibration's kinetic energy is 88% Zr and 12% Se, and the highest one's 59% Zr, 22% Na and 20% Se.", "The structure's symmetry forbids piezoelectricity."]}, "run_times": {"this_property": ["r²SCAN DFPT Γ-point phonons, permittivity and Born charges with their ground state (12 atoms, 60 k-points, further k-points of its own for the field's response): 70 s on 16 vCPUs (AMD EPYC)."]}}